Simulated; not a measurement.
{"formula": "NiAs2O", "space_group": "C2/m", "property": "magnetic ground state among collinear orders", "method": {"name": "r²SCAN", "program": "dft", "known_error": "On metals of V to Ni other than oxides and halides in our tests, it told rightly whether a magnet has a net moment or is an antiferromagnet in 82 of 96, made strong magnets' net moments 14% too large on average, and gave moments to 13 of 22 that have no magnetic order. Its competing phases and elements may have used any of our builds. Put on one zero, their energies agreed within 0.13 meV per atom in nine of ten, but about one magnetic run in fifty ended in another state."}, "notes": ["The moments are spins alone, and a site's is that within a sphere whose radius is about 0.4 of its atom's shortest bond.", "A label such as As2 counts that element's sites, in the structure's order.", "The polarisation is averaged over about 0.1 eV.", "Moments that are too large can reverse the polarisation's sign, as they do in iron.", "In our tests r²SCAN made most magnetic metals' net moments too large, a few by over half. A weak moment can be several times too large, and even a large one may not be real."], "caution": "Some of these results are doubtful; see the notes after them.", "structure": {"cell": {"a": 11.373, "b": 3.632, "c": 7.225, "beta": 115.98}, "sites": [["Ni", "4i", 0.1757, 0, 0.0549], ["As", "4i", 0.0407, 0, 0.2283], ["As", "4i", 0.3971, 0, 0.5194], ["O", "4i", 0.2856, 0, 0.9145]], "relaxed_in": "r²SCAN", "starting_structure": "a calculated one from the Open Quantum Materials Database"}, "values": {"magnetic_order": "ferromagnetic", "kind_of_order_is_decided_in_this_method": false, "net_moment_μB_per_formula_unit": 0.99, "magnetisation_T": 0.17, "site_moments_μB": {"Ni": 0.8, "As2": 0.03, "O": 0.05}, "spin_polarisation_at_fermi_level_percent": 73, "list_of_orders": [{"order": "parallel spins", "energy_meV_per_magnetic_atom": 0}, {"order": "spins opposed in none of the Ni–Ni pairs at 2.82 Å, none at 3.63 Å, none at 3.72 Å, all at 6.16 Å and all at 7.23 Å", "energy_meV_per_magnetic_atom": 7.6}, {"order": "spins opposed in half of the Ni–Ni pairs at 2.82 Å, all at 3.63 Å, none at 3.72 Å, half at 6.16 Å and all at 7.23 Å (0.6 μB on Ni)", "energy_meV_per_magnetic_atom": 15.9}, {"order": "spins opposed in half of the Ni–Ni pairs at 2.82 Å, all at 3.63 Å, none at 3.72 Å, half at 6.16 Å and none at 7.23 Å (0.6 μB on Ni)", "energy_meV_per_magnetic_atom": 16.7}]}, "ground_state": {"method": "r²SCAN", "program": "dft", "energy_above_hull_meV_per_atom": 333}, "notes_on_the_results": {"notes": ["By their coarse meshes of k-points, the list's energies can be several meV off.", "The crystal's relaxation began in space group P4/nmm with 8 atoms in the primitive cell, and didn't keep that symmetry.", "The magnetic order is undecided, since the lowest states are too close to rank with confidence. One of them has opposed spins and no net moment, and the values are for another. The pairs that O bridges at over 140° are Ni–O–Ni at 3.63 Å (155°).", "This is the lowest state found from 34 collinear starts. The list's distances and energies, per Ni, are from rougher runs with fewer k-points, on one structure close to the final one. The list leaves out further states.", "The minority spin has a gap of 0.48 eV, with the Fermi level within 0.05 eV of its upper edge."]}}